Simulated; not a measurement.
{"formula": "Y3Sc", "space_group": "Imm2", "property": "orbital make-up of the electronic states", "method": {"name": "r²SCAN, with Löwdin's projections of the states", "program": "our DFT code", "known_error": "In our tests on 61 crystals, our DFT code and VASP agreed within 0.05 eV on a centre and 1 point on a share nine times in ten, but another choice of orbitals often changes a share by 10 to 60% of itself, and typically moves a centre by 0.1 eV, or by 0.3 for an early metal's d and 0.7 for a metal's p."}, "notes": ["Our DFT code projects the states on free atoms' orbitals, made orthogonal by Löwdin's method, and our own script averages over energy, so counts and shares are approximate.", "A shell's centre is the mean energy of the middle 80% of its filled states, over all its element's atoms, and its marks are the means around their 10% and 90% points. Its count includes its share of the bonds, so a formally empty shell has one too.", "Energies are from the Fermi level, and states are counted down to −17 eV. A shell may have gaps between its marks, so its centre is a mean and needn't be a level. Weight in a distant band can pull a mark far out, and the centre too.", "Densities of states are of both spins, and are converged to about 5%, except beside narrow peaks and in dips. Those at the Fermi level are averaged over about 0.1 eV, so beside a steep edge they take in its tail.", "The rest of the states lies in shells that aren't named, such as most elements' outer s, or in no orbital, as between the atoms. Most metals' empty p shells aren't projected on, so their neighbours' counts and shares take in part of that weight.", "The d shells of Y and Sc are wide enough to take in part of the neighbours' states, so their weight in the filled states and at the Fermi level can be too high.", "The remaining notes are on the crystal's structure and ground state.", "r²SCAN can give a metal moments that are too large, or that the real one lacks, and can choose the wrong order."], "caution": "The crystal's structure or ground state is in some doubt; see the notes after the results.", "values": {"filled_shells": {"Y 4d": {"electrons_per_atom": 2.1, "centre_eV": -1.0, "lower_mark_eV": -2.1, "upper_mark_eV": -0.2}, "Sc 3d": {"electrons_per_atom": 1.7, "centre_eV": -0.81, "lower_mark_eV": -1.8, "upper_mark_eV": -0.2}}, "states_at_the_fermi_level_per_eV_per_atom": 0.87, "mean_states_per_eV_per_atom_in_ranges_from_the_fermi_level": {"−1.5 to 0 eV": 1.22, "−0.3 to 0 eV": 0.96, "0 to 0.3 eV": 0.88, "0 to 1.5 eV": 1.6}, "shares_at_the_fermi_level_percent": {"Y 4d": 65, "Sc 3d": 23, "the rest": 13}, "states_at_the_fermi_level_per_eV_per_atom_of_its_element": {"Y 4d": 0.75, "Sc 3d": 0.79}}, "structure": {"cell": {"a": 3.566, "b": 11.485, "c": 6.151}, "sites": [["Y", "2a", 0, 0, 0], ["Y", "4d", 0, 0.2447, 0.3401], ["Sc", "2b", 0, 0.5, 0.0091]], "relaxed_in": "r²SCAN", "starting_structure": "a calculated one from the Alexandria database"}, "ground_state": {"method": "r²SCAN", "program": "our DFT code", "energy_above_hull_meV_per_atom": 35, "magnetic_order": "ferromagnetic"}, "notes_on_the_results": {"notes": ["Within 1.5 eV of the Fermi level the density of states, per eV and atom and averaged over about 0.1 eV, is highest (2.27) at +1.35 eV. Within 1.5 eV of the Fermi level it is lowest (0.82) at +0.10 eV.", "The remaining notes are on the crystal's structure and ground state.", "Another structure of this formula, one built by analogy with a form of Ho₃Sc, in space group P6_3/mmc, lies 12 meV per atom below the crystal."]}, "run_times": {"this_property": ["Our DFT code, r²SCAN single point with density of states (4 atoms, 10×10×10 k-mesh, 19×19×19 k-mesh for the density of states, spin-polarised): 90 s on 16 vCPUs (AMD EPYC)."]}}